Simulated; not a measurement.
{"material": "rock-salt MgO with 2 Be for Mg in 16 formula units, with its cations in a quasi-random order, as a (111) film at +1% biaxial strain", "wanted": "its permittivity, soft modes and gap, as a capacitor's dielectric", "series": ["rock-salt MgO with n times 1 Be for Mg, with its cations in a quasi-random order, as a (111) film at +1% biaxial strain: the share changes", "rock-salt MgO with 2 Be for Mg in 16 formula units, with its cations in a quasi-random order, as a (hkl) film at +1% biaxial strain: the film's plane changes", "rock-salt MgO with 2 Be for Mg in 16 formula units, with its cations in a quasi-random order, as a (111) film under biaxial strain: the strain changes"], "method": "Plane-wave PAW DFT in VASP 6.6.1 (a patched build, r10), at 0 K and without spin, in a neutral periodic cell, Mg₁₄Be₂O₁₆. It has a cutoff of 600 eV, mostly the GW potentials, a correction for Pulay stress, and 16 k-points, moved a quarter of a step off Γ. Its cations' order is the one in that cell whose pair correlations are nearest to a random alloy's. The learned potential PET-MAD searched for distortions from 33 shaken starts, and PBEsol relaxed its lowest 2 minima and went on from the lowest. As each Be can leave its site in many ways, the stress-free cell at first had three searches, of which a later one replaced the first only if PBEsol put it 3 meV per formula unit lower. Each functional relaxed the atoms and the lattice itself, and went on downhill wherever a vibration at Γ was unstable, alone or with a strain, whose stiffness was taken from the learned potential. So only distortions with this cell's period were tried. PBEsol then relaxed the cell again from the lowest minimum of at least eight more searches, each four times as long as the first and from another seed. None ended in another form of this phase that was clearly lower. Lower forms may remain. The film is a bulk cell with no surfaces, which can stretch and shear out of its plane. Its strain is counted from the stress-free cell's lattice in the same functional, with the shear that its dopants' order gives it, and is positive in tension. Force constants are by central differences: along all 93 directions in PBEsol, and along the soft and polar ones (12 in r²SCAN+rVV10 and 15 in the LDA) in the others, with PBEsol's between the rest. Optical permittivities and Born charges are by perturbation theory, which VASP doesn't have for meta-GGAs. So each permittivity that is labelled r²SCAN+rVV10 has that functional's structure and forces, but PBEsol's optical part and Born charges on that structure. For fields of 1 MV/cm, the atoms are relaxed at fixed strain under the field's forces on their zero-field Born charges, with the symmetry that the field leaves. Gaps are on a finer mesh through Γ. A hybrid's is for the r²SCAN+rVV10 structure, as PBEsol's gap there plus the hybrid's change from it on a coarse mesh. The dielectric-dependent hybrid is PBE0 with its share of exact exchange set to 1 over PBEsol's mean optical permittivity there.", "definitions": "Permittivities are relative and at fixed strain, for one domain with classical ions at 0 K, and have no part from moving walls, hopping defects or carriers. a, b and c are the conventional axes of the ideal rock-salt structure, as this cell deforms them. Where it shears them, values along a, b and c are along the three perpendicular directions that lie nearest to them. A mean is a third of the trace. A numerical range is for every force constant being 0.1 eV/Å² stiffer or softer, and a permittivity is given as over a value where a direction that carries a dipole is too flat to resolve. The permittivity between two fields is the change in electric displacement over the change in field, each applied to the relaxed cell. An axis's soft mode is the lowest transverse vibration that gives at least a tenth of the ions' permittivity along it, or else the one that gives most. Where several give about a tenth, a slight change in the forces can change which that is. Even with no strain, a film's plane can split equal vibrations, and so their share. A negative frequency is an imaginary one. A polar distortion is one that allows a polarisation which the ions on their ideal sites wouldn't, and may be only a dopant's off-centring. Shifts are from the nearest ideal sites, less the anions' mean shift. Their polarisation has no part from the electrons, and includes that of the atoms that move around a dopant or vacancy, which isn't ferroelectricity. Space groups hold within 0.012 Å, and coordinations are Hoppe's effective ones. A cell's framework is the bonds of the cations on Mg's sites, up to 1.3 times each one's mean length. The cell counts as its phase while it keeps most of the ideal framework's bonds, gains few others, and keeps roughly its shape, so it may be tilted, distorted, or rebuilt around a dopant.", "known_errors": ["Against measurements, where the first method is judged by marks that were set beforehand. In these checks alone, a cell with any polar distortion counts as having a 1/ε of 0, since none of the measured crystals is ferroelectric.", "1/ε of rock-salt oxides at room temperature, in r²SCAN+rVV10, PBEsol and the LDA: 4 values are off by a mean 20%, 32% and 29%, or with signs −18%, −32% and −27% (mark 20%). That passes.", "1/ε between undoped oxides or their axes, in r²SCAN+rVV10, PBEsol and the LDA: 20 changes are off by 23%, 24% and 26% of their mean size (mark 50%); the sign is right in 20, 20 and 20 of 20 (mark 80%). That passes. Scored again afterwards, with each polar cell's own permittivity: 20 changes are off by 24%, 26% and 26% of their mean size; the sign is right in 20, 19 and 20 of 20.", "1/ε with doping or alloying, in rutile, perovskites and MgO, where Al in rutile has only a sign, in r²SCAN+rVV10, PBEsol and the LDA: 7 changes are off by 132%, 122% and 136% of their mean size (mark 50%); the sign is right in 8, 5 and 7 of 10 (mark 80%). That misses. Scored again afterwards, with each polar cell's own permittivity: 7 changes are off by 62%, 72% and 63% of their mean size; the sign is right in 8, 6 and 7 of 10.", "Anatase's soft mode under strain, with no measurement on strained rutile, in r²SCAN+rVV10, PBEsol and the LDA: 3 changes are off by 113%, 121% and 62% of their mean size (mark 50%); the sign is right in 3, 3 and 3 of 3 (mark 100%). That misses.", "The permittivity in a field has no check against measurements for such oxides.", "Undoped oxides' soft modes at room temperature, in r²SCAN+rVV10, PBEsol and the LDA: 11 values are off by a mean 17%, 27% and 15%, or with signs −14%, −27% and −9% (mark 15%). That misses.", "Lattice constants from rutile to RuO₂, IrO₂ and SnO₂, in r²SCAN+rVV10, PBEsol and the LDA: 6 changes are off by 10%, 17% and 16% of their mean size (mark 20%); the sign is right in 6, 6 and 6 of 6 (mark 100%). That passes.", "Undoped oxides' lattice constants at room temperature, in r²SCAN+rVV10, PBEsol and the LDA: 12 values are off by a mean 0.2%, 0.3% and 1.2%, or with signs −0.2%, −0.3% and −1.2% (mark 0.5%). That passes.", "Undoped oxides' optical permittivity, which for the first method is PBEsol's on its structure, in r²SCAN+rVV10, PBEsol and the LDA: 7 values are off by a mean 15%, 16% and 15%, or with signs 15%, 16% and 15% (mark 10%). That misses.", "Undoped oxides' gaps, mostly optical ones, in HSE06, the dielectric-dependent hybrid, r²SCAN+rVV10, PBEsol and the LDA: 18 values are off by a mean 8%, 6%, 29%, 42% and 40%, or with signs −2.6%, 3.0%, −29%, −42% and −40% (mark 10%); 11 changes are off by 38%, 20%, 38%, 48% and 43% of their mean size (mark 50%); the sign is right in 10, 11, 10, 9 and 10 of 11 (mark 80%). That passes.", "Measured films of about Mg₁₃Be₃O₁₆ have a permittivity of 18 (Lee and others), nearly twice MgO's, which this method misses: r²SCAN+rVV10 gives about 9.6, against MgO's 9.5.", "A finer k-mesh moved a soft mode's force constant by up to 0.1 eV/Å² in rutile, anatase and SrTiO₃, which is about 3% of a permittivity of 100, and 30% of one of 1,000. Equivalent axes can differ by as much. Four cases were repeated whole on finer meshes, which moved their gaps by under 1%.", "In the first 63 repeats in Quantum ESPRESSO, with other potentials, PBEsol's 1/ε differed by a median 3%. Soft crystals differed more: KTaO₃'s permittivity was about 330 here and 2,500 there, and BaO's 109 and 75.", "A doped cell is one arrangement, and not an average over them. So the arrangement, and the cell's shape, can decide the sign of a change, and of a trend with the share.", "The learned potential slightly favours polar forms. Of the first 135 cells that were searched again from another seed, two ended lower, by 1 and 4 meV per formula unit. "], "static_permittivity_normal_to_the_film": {"r²SCAN+rVV10": 9.77, "PBEsol": 10.4, "LDA": 9.8}, "static_permittivity_along_a_b_c": {"r²SCAN+rVV10": [10.6, 9.69, 9.66], "PBEsol": [11.2, 10.4, 10.3], "LDA": [10.6, 9.79, 9.75]}, "mean_static_permittivity": {"r²SCAN+rVV10": 9.97, "PBEsol": 10.6, "LDA": 10.0}, "principal_static_permittivities": {"r²SCAN+rVV10": [9.42, 9.93, 10.6], "PBEsol": [10.0, 10.6, 11.2], "LDA": [9.44, 10.1, 10.6]}, "optical_permittivity_along_a_b_c": {"PBEsol on the r²SCAN+rVV10 structure": [3.21, 3.19, 3.19], "PBEsol": [3.23, 3.21, 3.21], "LDA": [3.17, 3.15, 3.15]}, "normal to the film": {"static_permittivity's_numerical_range": {"r²SCAN+rVV10": [9.71, 9.84], "PBEsol": [10.3, 10.5], "LDA": [9.73, 9.86]}, "permittivity_between_fields_of_±1_MV_per_cm": {"r²SCAN+rVV10": 9.77, "PBEsol": 10.4, "LDA": 9.8}, "polarisation_gained_in_each_field_uC_per_cm2": {"r²SCAN+rVV10": [0.78, 0.78], "PBEsol": [0.83, 0.83], "LDA": [0.78, 0.78]}, "energy_stored_in_each_field_J_per_cm3": {"r²SCAN+rVV10": [0.39, 0.39], "PBEsol": [0.42, 0.42], "LDA": [0.39, 0.39]}}, "soft_mode_along_a_b_c_per_cm": {"r²SCAN+rVV10": [394, 444, 444], "PBEsol": [377, 381, 430], "LDA": [396, 446, 446]}, "its_share_of_the_ions'_permittivity": {"r²SCAN+rVV10": [0.19, 0.2, 0.1], "PBEsol": [0.23, 0.11, 0.09], "LDA": [0.28, 0.18, 0.12]}, "the_cell's_lowest_and_highest_optical_vibration_per_cm": {"PBEsol": [191, 853]}, "gap_eV": {"r²SCAN+rVV10": 5.33, "PBEsol": 4.3, "LDA": 4.67, "HSE06": 6.26, "dielectric-dependent hybrid": 7.65}, "dielectric-dependent_hybrid's_share_of_exact_exchange": 0.313, "space_group": {"r²SCAN+rVV10": "P1, with a polar distortion", "PBEsol": "P1, with a polar distortion", "LDA": "P1, with a polar distortion"}, "a_b_c_A": {"r²SCAN+rVV10": [4.207, 4.186, 4.186], "PBEsol": [4.227, 4.208, 4.207], "LDA": [4.171, 4.158, 4.157]}, "angles_deg": {"r²SCAN+rVV10": [91.1, 90.4, 90.5], "PBEsol": [91.1, 90.4, 90.5], "LDA": [91.1, 90.4, 90.5]}, "volume_per_formula_unit_A3": {"r²SCAN+rVV10": 18.42, "PBEsol": 18.7, "LDA": 18.02}, "mean_polar_shift_of_Mg_along_a_b_c_A": {"r²SCAN+rVV10": [0.014, -0.028, 0.027], "PBEsol": [0.014, -0.028, 0.028], "LDA": [0.012, -0.026, 0.026]}, "polarisation_of_the_ions'_shifts_by_formal_charges_uC_per_cm2": {"r²SCAN+rVV10": 20.4, "PBEsol": 20.0, "LDA": 19.6}, "as_a_film": {"normal_along_a_b_c": [0.57, 0.58, 0.58], "mean_stress_in_the_plane_GPa": {"r²SCAN+rVV10": 3.5, "PBEsol": 3.2, "LDA": 3.5}, "energy_over_the_stress-free_cell_meV_per_formula_unit": {"r²SCAN+rVV10": 4.0, "PBEsol": 3.7, "LDA": 3.9}}, "what_explains_them_in_r²SCAN+rVV10": {"by_element": {"Be": {"mean_bond_A": 1.622, "shortest_bond_A": 1.59, "coordination": 3.0, "largest_shift_A": 0.82, "mean_PBEsol_born_charge_along_a_b_c_e": [1.95, 1.9, 1.9]}, "Mg": {"mean_bond_A": 2.093, "shortest_bond_A": 1.992, "coordination": 5.8, "largest_shift_A": 0.13, "mean_PBEsol_born_charge_along_a_b_c_e": [1.97, 1.97, 1.97]}, "O": {"largest_shift_A": 0.21, "mean_PBEsol_born_charge_along_a_b_c_e": [-1.97, -1.96, -1.96]}}, "framework's_bonds": {"ideal": 96, "lost": 6, "new": 0}, "valence_edge": {"over_the_mean_potential_at_the_oxygen_cores_eV": 121.53, "elements'_shares": {"O": 0.97}}, "conduction_edge": {"over_the_mean_potential_at_the_oxygen_cores_eV": 126.86, "elements'_shares": {"O": 0.5, "Mg": 0.4, "Be": 0.1}}}, "changes": {"from": "rock-salt MgO with 2 Be for Mg in 16 formula units, with its cations in a quasi-random order, as a (111) film at 0% biaxial strain", "1000 over the static permittivity normal to the film": {"r²SCAN+rVV10": -3.0, "PBEsol": -2.9, "LDA": -2.3, "methods_agree_on_the_sign": "yes"}, "1000 over the mean static permittivity": {"r²SCAN+rVV10": -2.7, "PBEsol": -2.6, "LDA": -1.9, "methods_agree_on_the_sign": "yes"}, "the permittivity between fields of ±1 MV/cm normal to the film": {"r²SCAN+rVV10": 0.27, "PBEsol": 0.3, "LDA": 0.21, "methods_agree_on_the_sign": "too close to tell"}, "the gap, in eV": {"r²SCAN+rVV10": -0.17, "PBEsol": -0.16, "LDA": -0.18, "HSE06": -0.18, "dielectric-dependent hybrid": -0.19, "methods_agree_on_the_sign": "yes"}}, "r²SCAN+rVV10_structure": {"cell_A": [[4.178, 4.124, 4.127], [4.202, 4.206, -4.244], [-4.211, 4.248, -4.209]], "fractional_positions": {"Be": "0.2511 0.9068 0.7541; 0.2493 0.2362 0.9003", "Mg": "0.0109 0.2555 0.2483; 0.0047 0.0072 0.0036; 0.9920 0.7414 0.7577; 0.9972 0.5032 0.4903; 0.5023 0.2503 0.7427; 0.2502 0.4980 0.2441; 0.2498 0.7479 0.4953; 0.4891 0.0159 0.4888; 0.7435 0.0088 0.2523; 0.7622 0.2505 0.5114; 0.7558 0.5026 0.7587; 0.4956 0.7614 0.2496; 0.5078 0.4826 0.0159; 0.7384 0.7626 0.9996", "O": "0.0244 0.9862 0.5309; 0.0117 0.2573 0.7621; 0.9803 0.5220 0.9990; 0.4865 0.0199 0.9993; 0.2501 0.9918 0.2606; 0.5040 0.5045 0.5058; 0.9957 0.7587 0.2514; 0.2503 0.4737 0.7654; 0.2494 0.2641 0.4888; 0.5203 0.2516 0.2696; 0.7518 0.0039 0.7557; 0.4774 0.7599 0.7563; 0.2502 0.7607 0.9825; 0.7478 0.5060 0.2536; 0.7526 0.2530 0.0045; 0.7476 0.7557 0.5019"}}, "run_times": ["a search with the learned potential PET-MAD, 11 runs (32 atoms): 86 to 339 s each on 16 vCPUs (AMD EPYC).", "a search with the learned potential PET-MAD, 9 runs (32 atoms): 117 to 192 s each on 32 vCPUs (AMD EPYC, Intel Xeon).", "PBEsol relaxation in VASP, 12 runs (32 atoms): 50 to 134 s each on 32 vCPUs (AMD EPYC, Intel Xeon).", "PBEsol forces on displaced atoms in VASP, 22 runs (32 atoms): 271 to 553 s each on 32 vCPUs (AMD EPYC, Intel Xeon).", "r²SCAN+rVV10 relaxation in VASP, 2 runs (32 atoms): 531 to 678 s each on 32 vCPUs (AMD EPYC).", "PBEsol permittivity and Born charges by perturbation theory in VASP, 4 runs (32 atoms): 237 to 362 s each on 32 vCPUs (AMD EPYC).", "r²SCAN+rVV10 forces on displaced atoms in VASP, 13 runs (32 atoms): 250 to 546 s each on 32 vCPUs (AMD EPYC, Intel Xeon).", "r²SCAN+rVV10 relaxation under constant forces in VASP, 4 runs (32 atoms): 382 to 460 s each on 32 vCPUs (AMD EPYC).", "PBEsol relaxation under constant forces in VASP, 4 runs (32 atoms): 95 to 110 s each on 32 vCPUs (AMD EPYC, Intel Xeon).", "LDA relaxation in VASP, 2 runs (32 atoms): 117 to 135 s each on 32 vCPUs (AMD EPYC).", "LDA forces on displaced atoms in VASP, 10 runs (32 atoms): 53 to 462 s each on 32 vCPUs (AMD EPYC, Intel Xeon).", "LDA permittivity and Born charges by perturbation theory in VASP, 2 runs (32 atoms): 169 to 261 s each on 32 vCPUs (AMD EPYC, Intel Xeon).", "LDA relaxation under constant forces in VASP, 4 runs (32 atoms): 83 to 106 s each on 32 vCPUs (AMD EPYC).", "r²SCAN+rVV10 levels on a fine mesh in VASP (32 atoms): 160 s on 32 vCPUs (AMD EPYC).", "PBEsol levels on a fine mesh in VASP, 3 runs (32 atoms): 77 to 129 s each on 32 vCPUs (AMD EPYC).", "LDA levels on a fine mesh in VASP (32 atoms): 76 s on 32 vCPUs (Intel Xeon).", "HSE06 single point in VASP, 2 runs (32 atoms): 399 to 431 s each on 32 vCPUs (AMD EPYC).", "dielectric-dependent hybrid single point in VASP (32 atoms): 425 s on 32 vCPUs (AMD EPYC)."]}